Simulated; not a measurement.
{"material": "amorphous Ba₀.₇Sc₀.₃O₁.₁₅ on GaAs", "family": "amorphous insulators on silicon, germanium and other cubic channels", "design": {"channel": "GaAs", "host": "Ba", "guest": "Sc", "share": 0.3, "nitrogen": 0}, "what": "one periodic stack of amorphous Ba₀.₇Sc₀.₃O₁.₁₅ and GaAs(001), with two interfaces", "formula": "Ba38Ga48Sc16As40O74", "method": "A stack is periodic, with two abrupt interfaces on GaAs(001), and has no native oxide, interlayer, hydrogen or fixed charge. Both of the channel's faces end in Ga. The insulator has just enough extra anions to take the electrons of the faces' cut bonds. The insulator was melted and quenched between the faces by the learned potential PET-MAD, with every mass set to 25 u, under restraints that keep the channel whole, its back bonds free of anions, the anions apart and the film unpolarised. Then r²SCAN relaxed it for up to about eight steps at one k-point, with the channel's inner planes held, and lined up the two sides by the potentials at their atoms. The insulator's edges are medians over 6 cells of the glass alone, which PET-MAD quenched and r²SCAN relaxed. They are from PBE0 with 1/ε∞ of exact exchange, in one snapshot of PET-MAD's zero-point and 300 K vibrations. The channel's edges are HSE06's at r²SCAN's lattice, with the valence edge raised as spin–orbit coupling raises r²SCAN's. The code is our DFT code, but for the channel's lattice and spin–orbit shift and the glass's ε∞, which are VASP's.", "check_against_measurements": {"summary": "This method failed its check, against internal photoemission from one group on 12 channels and photoemission from seven groups on silicon. Between channels, a change in the insulator's conduction edge over the channel's valence edge was 0.68 eV off (root mean square), where 0.5 was allowed and predicting no change gives 0.70. A change of insulator was 0.69 eV off for electrons, against 0.64, and 0.87 for holes, against 0.92. Without silica, both were about twice as far off as predicting no change. Against internal photoemission, the conduction edges of insulators other than silica lay 0.5 eV too low on silicon, on average, and 0.5 eV too high on germanium. Barriers for holes were 0.7 eV too high on average, and Al₂O₃'s and HfO₂'s on silicon 0.9 to 2.3 eV too high. Nine of the alloy channels weren't compared, SiGe among them. The channel's gap, which the barrier for electrons subtracts, is unchecked, as are the density, the permittivity and the bonds.", "properties": {}}, "caveats": ["The potential feels no long-range field, and it sets where the ions near the interface end up, and so the interface's dipole. Melting eight pairs again in r²SCAN moved their mean barriers by up to 0.7 eV, and the standard errors leave that out.", "A stack has a gap if r²SCAN gives it over 0.3 eV at its one k-point. The others are averaged in, and the mean is unsound if they are the majority.", "By our own rule, a cell is partly crystallised if its cations' strongest Bragg peak is over half a perfect crystal's. Glassy ones have 0.15 to 0.4 of it, and some lie between.", "The hybrid's gaps of these glasses can miss those of real films by about 2 eV either way. Silica's is 9.9 eV against a measured 8.9 (Afanas'ev and Stesmans, 2000)."], "this_stack": {"electron_barrier_ev": 1.281, "hole_barrier_ev": 1.948, "r2scan_gap_at_one_k_point_ev": 1.736}, "mean_of_all_stacks": {"electron_barrier_ev": 1.27, "hole_barrier_ev": 1.96, "percent_with_a_gap": 90.0}, "partly_crystallised": false, "strongest_bragg_peak_of_the_cations": 0.306, "mean_atom_of_the_channel_faces": {"bonds_to_insulator_anions": 1.938, "bonds_to_insulator_cations": 0.0, "bonds_along_the_face": 0.0, "share_with_under_four_bonds": 0.062}, "largest_force_left_ev_angstrom": 0.108, "quench_ps": 13.8, "structure_from_learned_potential": {"lattice_angstrom": [[11.336, 0.0, 0.0], [0.0, 11.336, 0.0], [0.0, 0.0, 39.387]], "sites_fractional": [["Ga", 0.9942, 0.9835, 0.3675], ["Ga", 0.279, 0.2627, 0.355], ["Ga", 0.0281, 0.5378, 0.3669], ["Ga", 0.2473, 0.752, 0.3575], ["Ga", 0.4512, 0.9635, 0.3667], ["Ga", 0.7321, 0.2441, 0.3491], ["Ga", 0.4815, 0.4977, 0.3584], ["Ga", 0.7722, 0.7741, 0.3646], ["As", 0.1247, 0.3823, 0.3283], ["As", 0.3794, 0.1127, 0.3233], ["As", 0.1218, 0.8838, 0.325], ["As", 0.3712, 0.6269, 0.3218], ["As", 0.6268, 0.3947, 0.3206], ["As", 0.8823, 0.1203, 0.3267], ["As", 0.6181, 0.8748, 0.3299], ["As", 0.8819, 0.6315, 0.3275], ["Ga", 0.0015, 0.2525, 0.2895], ["Ga", 0.2478, 0.9992, 0.2872], ["Ga", 0.0016, 0.7525, 0.2888], ["Ga", 0.247, 0.4985, 0.2877], ["Ga", 0.5023, 0.2504, 0.2874], ["Ga", 0.746, 0.9973, 0.29], ["Ga", 0.5044, 0.7525, 0.2888], ["Ga", 0.7619, 0.5107, 0.2872], ["As", 0.125, 0.125, 0.2518], ["As", 0.375, 0.375, 0.2518], ["As", 0.125, 0.625, 0.2518], ["As", 0.375, 0.875, 0.2518], ["As", 0.625, 0.125, 0.2518], ["As", 0.875, 0.375, 0.2518], ["As", 0.625, 0.625, 0.2518], ["As", 0.875, 0.875, 0.2518], ["Ga", 0.0, 0.0, 0.2159], ["Ga", 0.25, 0.25, 0.2159], ["Ga", 0.0, 0.5, 0.2159], ["Ga", 0.25, 0.75, 0.2159], ["Ga", 0.5, 0.0, 0.2159], ["Ga", 0.75, 0.25, 0.2159], ["Ga", 0.5, 0.5, 0.2159], ["Ga", 0.75, 0.75, 0.2159], ["As", 0.125, 0.375, 0.1799], ["As", 0.375, 0.125, 0.1799], ["As", 0.125, 0.875, 0.1799], ["As", 0.375, 0.625, 0.1799], ["As", 0.625, 0.375, 0.1799], ["As", 0.875, 0.125, 0.1799], ["As", 0.625, 0.875, 0.1799], ["As", 0.875, 0.625, 0.1799], ["Ga", 0.0, 0.25, 0.1439], ["Ga", 0.25, 0.0, 0.1439], ["Ga", 0.0, 0.75, 0.1439], ["Ga", 0.25, 0.5, 0.1439], ["Ga", 0.5, 0.25, 0.1439], ["Ga", 0.75, 0.0, 0.1439], ["Ga", 0.5, 0.75, 0.1439], ["Ga", 0.75, 0.5, 0.1439], ["As", 0.125, 0.125, 0.1079], ["As", 0.375, 0.375, 0.1079], ["As", 0.125, 0.625, 0.1079], ["As", 0.375, 0.875, 0.1079], ["As", 0.625, 0.125, 0.1079], ["As", 0.875, 0.375, 0.1079], ["As", 0.625, 0.625, 0.1079], ["As", 0.875, 0.875, 0.1079], ["Ga", 0.005, 0.9955, 0.0717], ["Ga", 0.2541, 0.2446, 0.0719], ["Ga", 0.9959, 0.5038, 0.0725], ["Ga", 0.2483, 0.7516, 0.0698], ["Ga", 0.4974, 0.0034, 0.0694], ["Ga", 0.7474, 0.2529, 0.0724], ["Ga", 0.4983, 0.5023, 0.0717], ["Ga", 0.7427, 0.7572, 0.0719], ["As", 0.1235, 0.3729, 0.0399], ["As", 0.3749, 0.1296, 0.0306], ["As", 0.1224, 0.8734, 0.0313], ["As", 0.3739, 0.6217, 0.0339], ["As", 0.6273, 0.382, 0.0334], ["As", 0.8783, 0.1283, 0.0392], ["As", 0.6213, 0.8789, 0.0319], ["As", 0.8634, 0.6283, 0.0373], ["Ga", 0.0157, 0.2416, 0.0033], ["Ga", 0.2221, 0.0264, 0.9938], ["Ga", 0.9578, 0.7661, 0.9996], ["Ga", 0.2573, 0.4715, 0.0024], ["Ga", 0.4793, 0.2892, 0.9958], ["Ga", 0.7746, 0.9964, 0.001], ["Ga", 0.5127, 0.7266, 0.9961], ["Ga", 0.7248, 0.5391, 0.9966], ["Ba", 0.0778, 0.7874, 0.6344], ["O", 0.8162, 0.3502, 0.4648], ["O", 0.2821, 0.2203, 0.4004], ["Ba", 0.2915, 0.9748, 0.8657], ["O", 0.3155, 0.4069, 0.4778], ["O", 0.4086, 0.2645, 0.6278], ["O", 0.2085, 0.1199, 0.5829], ["O", 0.0616, 0.4522, 0.5111], ["O", 0.9593, 0.3212, 0.776], ["Ba", 0.2304, 0.8611, 0.4583], ["O", 0.4338, 0.7826, 0.9599], ["O", 0.7416, 0.7118, 0.532], ["Ba", 0.8247, 0.6986, 0.9111], ["Ba", 0.3378, 0.0873, 0.6705], ["Ba", 0.1701, 0.2302, 0.5175], ["Ba", 0.3219, 0.4457, 0.691], ["O", 0.1485, 0.8038, 0.8831], ["O", 0.584, 0.5432, 0.4844], ["O", 0.3969, 0.6519, 0.6962], ["Ba", 0.7971, 0.6828, 0.8092], ["Ba", 0.8321, 0.1384, 0.4387], ["Sc", 0.7467, 0.2819, 0.9684], ["Ba", 0.895, 0.1265, 0.8015], ["O", 0.6959, 0.1758, 0.7572], ["O", 0.9801, 0.6735, 0.9618], ["O", 0.2392, 0.7405, 0.5899], ["Sc", 0.1635, 0.1521, 0.4319], ["O", 0.8702, 0.3752, 0.6054], ["O", 0.9775, 0.4936, 0.4095], ["O", 0.1139, 0.5096, 0.8267], ["O", 0.4395, 0.8437, 0.4833], ["O", 0.4928, 0.551, 0.4017], ["O", 0.8188, 0.4702, 0.5407], ["Ba", 0.4876, 0.9987, 0.9499], ["O", 0.0588, 0.9817, 0.8259], ["O", 0.7592, 0.1018, 0.9647], ["O", 0.3811, 0.9704, 0.8078], ["Sc", 0.0481, 0.6342, 0.7239], ["O", 0.3104, 0.5606, 0.5431], ["Ba", 0.7823, 0.354, 0.7344], ["Sc", 0.2395, 0.2589, 0.611], ["O", 0.1103, 0.135, 0.9823], ["O", 0.0546, 0.0375, 0.4075], ["O", 0.8753, 0.9251, 0.8882], ["O", 0.3537, 0.8422, 0.3838], ["O", 0.6737, 0.2381, 0.3912], ["Sc", 0.9821, 0.4914, 0.9536], ["Ba", 0.4928, 0.7021, 0.5303], ["O", 0.9392, 0.5925, 0.7633], ["Ba", 0.6625, 0.9318, 0.8564], ["Ba", 0.2059, 0.7422, 0.9453], ["O", 0.1592, 0.3777, 0.5801], ["Ba", 0.453, 0.4063, 0.5764], ["O", 0.8786, 0.8832, 0.3822], ["Sc", 0.7494, 0.5647, 0.504], ["O", 0.6651, 0.7149, 0.8648], ["O", 0.941, 0.2985, 0.9646], ["Sc", 0.22, 0.5237, 0.5011], ["Ba", 0.4985, 0.0674, 0.4787], ["O", 0.7279, 0.0644, 0.4886], ["O", 0.4967, 0.0406, 0.4056], ["O", 0.0538, 0.8703, 0.4997], ["Sc", 0.0066, 0.8651, 0.8599], ["Ba", 0.7889, 0.0322, 0.719], ["O", 0.2602, 0.5245, 0.632], ["O", 0.4143, 0.3516, 0.3674], ["Ba", 0.5317, 0.7544, 0.4275], ["O", 0.0203, 0.5118, 0.906], ["Sc", 0.9765, 0.4014, 0.5611], ["Ba", 0.9632, 0.731, 0.4297], ["Ba", 0.7023, 0.2457, 0.6283], ["Ba", 0.7759, 0.5992, 0.5925], ["Ba", 0.4891, 0.8069, 0.7802], ["O", 0.8789, 0.5922, 0.4719], ["O", 0.7372, 0.6993, 0.4043], ["O", 0.0654, 0.2765, 0.4524], ["O", 0.5165, 0.296, 0.5227], ["O", 0.6289, 0.6416, 0.9746], ["O", 0.4082, 0.923, 0.7301], ["Sc", 0.1083, 0.605, 0.8682], ["Ba", 0.96, 0.0483, 0.9375], ["O", 0.1619, 0.7663, 0.7327], ["O", 0.9795, 0.0577, 0.7477], ["O", 0.7562, 0.1077, 0.5849], ["O", 0.1479, 0.239, 0.6537], ["O", 0.9701, 0.2349, 0.5463], ["Sc", 0.4894, 0.2187, 0.4008], ["Ba", 0.1869, 0.9215, 0.5542], ["O", 0.1442, 0.6516, 0.3814], ["O", 0.3048, 0.1967, 0.7253], ["O", 0.1566, 0.5037, 0.967], ["O", 0.0226, 0.5809, 0.5866], ["Ba", 0.0206, 0.4424, 0.6469], ["O", 0.2733, 0.8713, 0.6627], ["Ba", 0.7465, 0.2453, 0.5286], ["O", 0.1297, 0.4757, 0.7327], ["Ba", 0.4846, 0.6849, 0.9024], ["O", 0.5593, 0.5873, 0.5925], ["O", 0.2602, 0.9759, 0.9513], ["O", 0.1799, 0.6326, 0.465], ["Ba", 0.9937, 0.6883, 0.5254], ["O", 0.5194, 0.2791, 0.4447], ["O", 0.9922, 0.9052, 0.5833], ["Ba", 0.4112, 0.7013, 0.6312], ["Ba", 0.2606, 0.4733, 0.4172], ["Sc", 0.4886, 0.3889, 0.4828], ["O", 0.9839, 0.6363, 0.6784], ["Sc", 0.1993, 0.5648, 0.5857], ["Ba", 0.4639, 0.1163, 0.7632], ["Sc", 0.3114, 0.7981, 0.7063], ["O", 0.2718, 0.5832, 0.8936], ["O", 0.8759, 0.8903, 0.9801], ["O", 0.791, 0.4637, 0.9595], ["Ba", 0.9757, 0.1237, 0.6029], ["Ba", 0.0856, 0.2351, 0.7198], ["Ba", 0.7134, 0.4718, 0.4173], ["Sc", 0.0491, 0.469, 0.7818], ["Ba", 0.1643, 0.9502, 0.7702], ["O", 0.6885, 0.8718, 0.7926], ["Ba", 0.822, 0.9422, 0.5377], ["Ba", 0.2458, 0.3928, 0.9183], ["O", 0.3609, 0.3789, 0.9777], ["Sc", 0.9691, 0.4252, 0.4627], ["O", 0.8237, 0.2258, 0.6855], ["O", 0.4803, 0.913, 0.8918], ["O", 0.5765, 0.2566, 0.9597], ["O", 0.9535, 0.701, 0.8526], ["O", 0.2504, 0.085, 0.4701]]}, "structure_after_r2scan": {"lattice_angstrom": [[11.336, 0.0, 0.0], [0.0, 11.336, 0.0], [0.0, 0.0, 39.387]], "sites_fractional": [["Ga", 0.9922, 0.9801, 0.367], ["Ga", 0.2793, 0.2601, 0.3556], ["Ga", 0.0285, 0.5351, 0.3677], ["Ga", 0.2461, 0.7477, 0.3567], ["Ga", 0.4496, 0.9609, 0.3658], ["Ga", 0.7321, 0.2403, 0.3494], ["Ga", 0.4842, 0.4926, 0.3579], ["Ga", 0.7726, 0.7694, 0.3645], ["As", 0.1254, 0.3805, 0.3286], ["As", 0.378, 0.1113, 0.3229], ["As", 0.1214, 0.8814, 0.3246], ["As", 0.372, 0.6233, 0.3215], ["As", 0.6288, 0.3915, 0.3203], ["As", 0.8822, 0.1182, 0.3263], ["As", 0.618, 0.8722, 0.3298], ["As", 0.8831, 0.6292, 0.3274], ["Ga", 0.0017, 0.2523, 0.2897], ["Ga", 0.2466, 0.9977, 0.2871], ["Ga", 0.0011, 0.7515, 0.2888], ["Ga", 0.2462, 0.4968, 0.2878], ["Ga", 0.5013, 0.2491, 0.2878], ["Ga", 0.7448, 0.9957, 0.2901], ["Ga", 0.5038, 0.7513, 0.2889], ["Ga", 0.7626, 0.5107, 0.2872], ["As", 0.125, 0.125, 0.2518], ["As", 0.375, 0.375, 0.2518], ["As", 0.125, 0.625, 0.2518], ["As", 0.375, 0.875, 0.2518], ["As", 0.625, 0.125, 0.2518], ["As", 0.875, 0.375, 0.2518], ["As", 0.625, 0.625, 0.2518], ["As", 0.875, 0.875, 0.2518], ["Ga", 0.0, 0.0, 0.2159], ["Ga", 0.25, 0.25, 0.2159], ["Ga", 0.0, 0.5, 0.2159], ["Ga", 0.25, 0.75, 0.2159], ["Ga", 0.5, 0.0, 0.2159], ["Ga", 0.75, 0.25, 0.2159], ["Ga", 0.5, 0.5, 0.2159], ["Ga", 0.75, 0.75, 0.2159], ["As", 0.125, 0.375, 0.1799], ["As", 0.375, 0.125, 0.1799], ["As", 0.125, 0.875, 0.1799], ["As", 0.375, 0.625, 0.1799], ["As", 0.625, 0.375, 0.1799], ["As", 0.875, 0.125, 0.1799], ["As", 0.625, 0.875, 0.1799], ["As", 0.875, 0.625, 0.1799], ["Ga", 0.0, 0.25, 0.1439], ["Ga", 0.25, 0.0, 0.1439], ["Ga", 0.0, 0.75, 0.1439], ["Ga", 0.25, 0.5, 0.1439], ["Ga", 0.5, 0.25, 0.1439], ["Ga", 0.75, 0.0, 0.1439], ["Ga", 0.5, 0.75, 0.1439], ["Ga", 0.75, 0.5, 0.1439], ["As", 0.125, 0.125, 0.1079], ["As", 0.375, 0.375, 0.1079], ["As", 0.125, 0.625, 0.1079], ["As", 0.375, 0.875, 0.1079], ["As", 0.625, 0.125, 0.1079], ["As", 0.875, 0.375, 0.1079], ["As", 0.625, 0.625, 0.1079], ["As", 0.875, 0.875, 0.1079], ["Ga", 0.006, 0.9949, 0.0714], ["Ga", 0.2545, 0.2438, 0.0717], ["Ga", 0.9963, 0.5032, 0.0725], ["Ga", 0.248, 0.7522, 0.0698], ["Ga", 0.4974, 0.0034, 0.0691], ["Ga", 0.7476, 0.2529, 0.0723], ["Ga", 0.4977, 0.5024, 0.0717], ["Ga", 0.7433, 0.7562, 0.0717], ["As", 0.1219, 0.3705, 0.04], ["As", 0.3752, 0.1292, 0.03], ["As", 0.1231, 0.8731, 0.0304], ["As", 0.3726, 0.6214, 0.0344], ["As", 0.6281, 0.3822, 0.0338], ["As", 0.8793, 0.1284, 0.0393], ["As", 0.6219, 0.8782, 0.032], ["As", 0.8644, 0.6267, 0.037], ["Ga", 0.0163, 0.2387, 0.0023], ["Ga", 0.2241, 0.0264, 0.992], ["Ga", 0.9572, 0.7649, 0.9988], ["Ga", 0.2564, 0.4707, 0.003], ["Ga", 0.4815, 0.2896, 0.9956], ["Ga", 0.7761, 0.9963, 0.0012], ["Ga", 0.5121, 0.7255, 0.9967], ["Ga", 0.725, 0.5376, 0.9964], ["Ba", 0.0866, 0.7696, 0.6306], ["O", 0.812, 0.3559, 0.4687], ["O", 0.281, 0.2164, 0.4009], ["Ba", 0.3007, 0.9543, 0.8661], ["O", 0.3138, 0.3895, 0.4759], ["O", 0.4083, 0.2517, 0.6306], ["O", 0.2142, 0.0996, 0.5814], ["O", 0.0661, 0.4409, 0.5113], ["O", 0.9723, 0.3126, 0.7761], ["Ba", 0.2318, 0.8498, 0.4557], ["O", 0.4329, 0.7793, 0.9603], ["O", 0.7463, 0.6871, 0.5313], ["Ba", 0.8311, 0.6985, 0.9086], ["Ba", 0.3417, 0.0691, 0.673], ["Ba", 0.1742, 0.2206, 0.5177], ["Ba", 0.3283, 0.4298, 0.6868], ["O", 0.1478, 0.7924, 0.8841], ["O", 0.5868, 0.5206, 0.4854], ["O", 0.4093, 0.6326, 0.6941], ["Ba", 0.8045, 0.6564, 0.808], ["Ba", 0.8339, 0.1405, 0.4402], ["Sc", 0.7462, 0.282, 0.9684], ["Ba", 0.9237, 0.1282, 0.8076], ["O", 0.7141, 0.1477, 0.7711], ["O", 0.9788, 0.6723, 0.961], ["O", 0.2436, 0.7233, 0.5843], ["Sc", 0.1612, 0.1455, 0.4323], ["O", 0.8773, 0.3491, 0.6073], ["O", 0.9795, 0.4872, 0.4099], ["O", 0.1271, 0.5038, 0.8258], ["O", 0.4383, 0.8327, 0.4829], ["O", 0.4951, 0.5496, 0.4008], ["O", 0.8226, 0.4502, 0.5425], ["Ba", 0.4946, 0.9935, 0.95], ["O", 0.0883, 0.9759, 0.8283], ["O", 0.7586, 0.102, 0.9649], ["O", 0.4051, 0.9393, 0.8096], ["Sc", 0.0592, 0.6203, 0.7224], ["O", 0.3208, 0.5287, 0.5424], ["Ba", 0.7805, 0.3186, 0.7393], ["Sc", 0.2427, 0.2349, 0.6112], ["O", 0.1098, 0.1326, 0.9808], ["O", 0.0538, 0.034, 0.4067], ["O", 0.8792, 0.9239, 0.8845], ["O", 0.3523, 0.8391, 0.3823], ["O", 0.6721, 0.2336, 0.3909], ["Sc", 0.9814, 0.4894, 0.9533], ["Ba", 0.5008, 0.6825, 0.5287], ["O", 0.9538, 0.5816, 0.7624], ["Ba", 0.6569, 0.9145, 0.8495], ["Ba", 0.2083, 0.7365, 0.9459], ["O", 0.1623, 0.3576, 0.5819], ["Ba", 0.4602, 0.3864, 0.5772], ["O", 0.879, 0.8778, 0.3814], ["Sc", 0.7559, 0.535, 0.5031], ["O", 0.6688, 0.6999, 0.8626], ["O", 0.9417, 0.2983, 0.9642], ["Sc", 0.2254, 0.5083, 0.5003], ["Ba", 0.4966, 0.0575, 0.4801], ["O", 0.7286, 0.0538, 0.4892], ["O", 0.4956, 0.0337, 0.4051], ["O", 0.0465, 0.8494, 0.4943], ["Sc", 0.0138, 0.8582, 0.8587], ["Ba", 0.79, 0.9895, 0.7325], ["O", 0.2681, 0.5185, 0.6304], ["O", 0.415, 0.348, 0.3678], ["Ba", 0.5316, 0.7564, 0.4255], ["O", 0.0247, 0.5063, 0.9056], ["Sc", 0.9788, 0.3835, 0.5625], ["Ba", 0.9609, 0.7301, 0.4315], ["Ba", 0.707, 0.2173, 0.6321], ["Ba", 0.7776, 0.5851, 0.5917], ["Ba", 0.49, 0.7683, 0.7779], ["O", 0.8861, 0.5837, 0.4731], ["O", 0.7366, 0.6959, 0.4043], ["O", 0.0535, 0.2611, 0.453], ["O", 0.5098, 0.2702, 0.5225], ["O", 0.6278, 0.6404, 0.9752], ["O", 0.4164, 0.8987, 0.7301], ["Sc", 0.1147, 0.5989, 0.8679], ["Ba", 0.9571, 0.0456, 0.9367], ["O", 0.1747, 0.7497, 0.7322], ["O", 0.9896, 0.0437, 0.7529], ["O", 0.7584, 0.0845, 0.5857], ["O", 0.1519, 0.2187, 0.6543], ["O", 0.972, 0.2182, 0.5462], ["Sc", 0.4878, 0.2115, 0.4011], ["Ba", 0.19, 0.9076, 0.5491], ["O", 0.1438, 0.6494, 0.3812], ["O", 0.3028, 0.1614, 0.7298], ["O", 0.1554, 0.5033, 0.9676], ["O", 0.0284, 0.5601, 0.5869], ["Ba", 0.0313, 0.4292, 0.646], ["O", 0.2811, 0.8531, 0.6617], ["Ba", 0.7449, 0.2273, 0.5317], ["O", 0.1394, 0.4612, 0.7311], ["Ba", 0.4942, 0.6743, 0.9042], ["O", 0.5611, 0.5747, 0.5906], ["O", 0.2659, 0.9791, 0.9494], ["O", 0.1925, 0.6216, 0.4649], ["Ba", 0.9959, 0.6727, 0.526], ["O", 0.5231, 0.2659, 0.4454], ["O", 0.9977, 0.885, 0.5791], ["Ba", 0.4169, 0.6926, 0.6282], ["Ba", 0.2671, 0.4736, 0.4165], ["Sc", 0.4867, 0.371, 0.4837], ["O", 0.9974, 0.6245, 0.6767], ["Sc", 0.2062, 0.5455, 0.5838], ["Ba", 0.4742, 0.086, 0.7657], ["Sc", 0.3213, 0.7772, 0.7048], ["O", 0.277, 0.5773, 0.8943], ["O", 0.8754, 0.8898, 0.9797], ["O", 0.7907, 0.4629, 0.9593], ["Ba", 0.979, 0.1031, 0.6011], ["Ba", 0.0897, 0.2176, 0.7211], ["Ba", 0.71, 0.4689, 0.4182], ["Sc", 0.0635, 0.4598, 0.7805], ["Ba", 0.179, 0.9366, 0.7694], ["O", 0.6914, 0.8346, 0.7849], ["Ba", 0.8227, 0.9212, 0.5351], ["Ba", 0.2448, 0.3886, 0.92], ["O", 0.3625, 0.3807, 0.9786], ["Sc", 0.9718, 0.4189, 0.4632], ["O", 0.7938, 0.1844, 0.6922], ["O", 0.4954, 0.9022, 0.8925], ["O", 0.5765, 0.2591, 0.9588], ["O", 0.9601, 0.6941, 0.8509], ["O", 0.2468, 0.0734, 0.4702]]}, "definitions": "The barrier for holes is the channel's valence edge less the insulator's, and that for electrons is the insulator's conduction edge less the channel's. By our own rule, the glass's valence edge passes over one filled level for every 20 anions, which in oxides usually puts it 0.2 to 0.7 eV under the highest, and with nitrogen can put it further. Its conduction edge passes over up to as many empty levels that are spread over fewer than ten atoms.", "run_times": ["r²SCAN and HSE06 on the channel's crystal in our DFT code (8 atoms): 46 s on 16 vCPUs (Intel Xeon).", "melt, quench and vibrations of the glass with PET-MAD, 6 runs (99 atoms): 1,649 to 1,700 s each on 4 vCPUs (AMD EPYC).", "r²SCAN relaxation of the glass in our DFT code, 6 runs (99 atoms): 242 to 866 s each on 16 vCPUs (AMD EPYC).", "levels of the glass in our DFT code, once with HSE06 and twice with dielectric-dependent PBE0, 6 runs (99 atoms): 362 to 1,234 s each on 16 vCPUs (AMD EPYC, Intel Xeon).", "melt and quench of the insulator on the channel with PET-MAD, 10 runs (216 atoms): 477 to 1,431 s each on 16 vCPUs (AMD EPYC, Intel Xeon).", "r²SCAN relaxation of the stack in our DFT code, 10 runs (216 atoms): 334 to 877 s each on 16 vCPUs (AMD EPYC, Intel Xeon)."]}